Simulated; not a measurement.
{"series": "CH3CH* → CH3C* + H*, on the clean faces of conductors", "what_changes": "the face", "about": "These values are gathered from the members' own records, and the series may have further members that aren't given here. A pair of members is compared in the methods that have both. The methods disagree on it if two put it in opposite orders, each by more than any stated margin, and it's otherwise too close to tell if one is within that margin. Signs are counted likewise. A percentage is null where the mean size is within the margin. Agreement between methods doesn't show that they're right.", "quantities": [{"quantity": "the reaction's energy, in eV", "methods_and_checks": ["Plane-wave PAW DFT. rev-vdW-DF2 made the structures and vibrations, from starts that learned potentials proposed, and r²SCAN+rVV10, optB88-vdW and RPBE are single points on those structures. optB88-vdW is close kin to rev-vdW-DF2, so their agreement shows little, and RPBE has no dispersion, so it binds large fragments too weakly. A star marks what is adsorbed. Each fragment is alone in its cell on a clean face, where a film that grows is crowded and rough. Energies are electronic, with no zero-point energy unless they say so. Against 9 binding energies of H, O and small molecules on Ru, Rh and Ir, derived from measurements, the mean absolute error was 0.33 eV (29% of the mean size) in rev-vdW-DF2, 0.49 (43%) in r²SCAN+rVV10, 0.33 (29%) in optB88-vdW and 0.29 (25%) in RPBE. In rev-vdW-DF2, all of them were too strong. RPBE's error is mostly that of NH₃ and two alkanes, which it binds too weakly or not at all. In rev-vdW-DF2, 7 differences between them of over 0.2 eV (0.61 on average) were 25% off, and 100% had the right sign. So rev-vdW-DF2 missed our pass mark (0.2 eV and 25%, with differences under 50% off and 85% right in sign). Trends between faces are barely tested. No measured case had a halogen, a precursor or a large ligand, or was on Mo or a compound."], "members": [{"member": "Al₃Sc(111)", "rev-vdW-DF2": 0.52, "r²SCAN+rVV10": 0.6, "optB88-vdW": 0.47, "RPBE": 0.62}, {"member": "Al₃Ta(110)", "rev-vdW-DF2": 0.56, "r²SCAN+rVV10": 0.62, "optB88-vdW": 0.57, "RPBE": 0.75}, {"member": "Al₃Ti(110)", "rev-vdW-DF2": 0.18, "r²SCAN+rVV10": 0.22, "optB88-vdW": 0.17, "RPBE": 0.35}, {"member": "C49-TiSi₂(021)", "rev-vdW-DF2": -0.28, "r²SCAN+rVV10": -0.39, "optB88-vdW": -0.23, "RPBE": -0.19}, {"member": "C54-TiSi₂(111)", "rev-vdW-DF2": 0.12, "r²SCAN+rVV10": 0.12, "optB88-vdW": 0.14, "RPBE": 0.27}, {"member": "C54-TiSi₂(131)", "rev-vdW-DF2": 0.31, "r²SCAN+rVV10": 0.36, "optB88-vdW": 0.29, "RPBE": 0.34}, {"member": "Co(0001)", "rev-vdW-DF2": -0.59, "r²SCAN+rVV10": -0.49, "optB88-vdW": -0.58, "RPBE": -0.54}, {"member": "CoAl(110)", "rev-vdW-DF2": -0.79, "r²SCAN+rVV10": -0.79, "optB88-vdW": -0.79, "RPBE": -0.77}, {"member": "CoSi(100)", "rev-vdW-DF2": 0.31, "r²SCAN+rVV10": 0.31, "optB88-vdW": 0.29, "RPBE": 0.42}, {"member": "CoSi₂(110)", "rev-vdW-DF2": 0.39, "r²SCAN+rVV10": 0.2, "optB88-vdW": 0.47, "RPBE": 0.4}, {"member": "CoSi₂(111)", "rev-vdW-DF2": 0.67, "r²SCAN+rVV10": 0.6, "optB88-vdW": 0.71, "RPBE": 0.63}, {"member": "CsCl-type RuSi(110)", "rev-vdW-DF2": -0.16, "r²SCAN+rVV10": -0.1, "optB88-vdW": -0.15, "RPBE": -0.08}, {"member": "Cu(111)", "rev-vdW-DF2": 0.17, "r²SCAN+rVV10": 0.12, "optB88-vdW": 0.21, "RPBE": 0.18}, {"member": "D0₂₃-ZrAl₃(110)", "rev-vdW-DF2": 0.58, "r²SCAN+rVV10": 0.53, "optB88-vdW": 0.58, "RPBE": 0.73}, {"member": "HfN(100)", "rev-vdW-DF2": 0.54, "r²SCAN+rVV10": 0.51, "optB88-vdW": 0.58, "RPBE": 0.72}, {"member": "HfSi(210)", "rev-vdW-DF2": 0.4, "r²SCAN+rVV10": 0.44, "optB88-vdW": 0.4, "RPBE": 0.45}, {"member": "Ir(100)", "rev-vdW-DF2": -0.82, "r²SCAN+rVV10": -0.95, "optB88-vdW": -0.7, "RPBE": -0.74}, {"member": "Ir(111)", "rev-vdW-DF2": -0.97, "r²SCAN+rVV10": -1.06, "optB88-vdW": -0.91, "RPBE": -0.96}, {"member": "Ir(211)", "rev-vdW-DF2": -0.57, "r²SCAN+rVV10": -0.68, "optB88-vdW": -0.48, "RPBE": -0.44}, {"member": "IrAl(110)", "rev-vdW-DF2": -0.49, "r²SCAN+rVV10": -0.58, "optB88-vdW": -0.43, "RPBE": -0.51}, {"member": "IrSi(011)", "rev-vdW-DF2": 0.55, "r²SCAN+rVV10": 0.62, "optB88-vdW": 0.52, "RPBE": 0.5}, {"member": "MnP-type RhSi(011)", "rev-vdW-DF2": 0.83, "r²SCAN+rVV10": 0.88, "optB88-vdW": 0.81, "RPBE": 0.91}, {"member": "Mo(110)", "rev-vdW-DF2": -0.75, "r²SCAN+rVV10": -0.83, "optB88-vdW": -0.77, "RPBE": -0.84}, {"member": "Mo(111)", "rev-vdW-DF2": -0.62, "r²SCAN+rVV10": -0.7, "optB88-vdW": -0.52, "RPBE": -0.39}, {"member": "Mo(321)", "rev-vdW-DF2": -0.79, "r²SCAN+rVV10": -0.83, "optB88-vdW": -0.78, "RPBE": -0.69}, {"member": "Mo₃Si(110)", "rev-vdW-DF2": 0.23, "r²SCAN+rVV10": 0.28, "optB88-vdW": 0.33, "RPBE": 0.35}, {"member": "Mo₅Si₃(110)", "rev-vdW-DF2": -0.35, "r²SCAN+rVV10": -0.34, "optB88-vdW": -0.31, "RPBE": -0.13}, {"member": "NbSi₂(10-12)", "rev-vdW-DF2": -0.2, "r²SCAN+rVV10": -0.22, "optB88-vdW": -0.2, "RPBE": -0.12}, {"member": "Ni(111)", "rev-vdW-DF2": -0.63, "r²SCAN+rVV10": -0.53, "optB88-vdW": -0.62, "RPBE": -0.59}, {"member": "NiAl(100)", "rev-vdW-DF2": 0.08, "r²SCAN+rVV10": 0.06, "optB88-vdW": 0.04, "RPBE": 0.08}, {"member": "NiAl(110)", "rev-vdW-DF2": -0.36, "r²SCAN+rVV10": -0.44, "optB88-vdW": -0.32, "RPBE": -0.32}, {"member": "NiSi(010)", "rev-vdW-DF2": 0.23, "r²SCAN+rVV10": 0.16, "optB88-vdW": 0.24, "RPBE": 0.29}, {"member": "NiSi(111)", "rev-vdW-DF2": 0.04, "r²SCAN+rVV10": -0.01, "optB88-vdW": 0.05, "RPBE": 0.07}, {"member": "NiSi₂(111)", "rev-vdW-DF2": 0.56, "r²SCAN+rVV10": 0.62, "optB88-vdW": 0.49, "RPBE": 0.51}, {"member": "Ni₂Al₃(10-11)", "rev-vdW-DF2": -0.39, "r²SCAN+rVV10": -0.56, "optB88-vdW": -0.42, "RPBE": -0.24}, {"member": "Pt(111)", "rev-vdW-DF2": -0.82, "r²SCAN+rVV10": -0.95, "optB88-vdW": -0.71, "RPBE": -0.77}, {"member": "PtSi(011)", "note": "CH3C* moves an atom of the slab by 0.78 Å, so it doesn't simply lie on the face as that was cut.", "rev-vdW-DF2": 0.31, "r²SCAN+rVV10": 0.2, "optB88-vdW": 0.28, "RPBE": 0.31}, {"member": "Rh(100)", "rev-vdW-DF2": -0.81, "r²SCAN+rVV10": -0.86, "optB88-vdW": -0.78, "RPBE": -0.74}, {"member": "Rh(111)", "rev-vdW-DF2": -0.79, "r²SCAN+rVV10": -0.84, "optB88-vdW": -0.76, "RPBE": -0.74}, {"member": "Rh(211)", "rev-vdW-DF2": -0.59, "r²SCAN+rVV10": -0.68, "optB88-vdW": -0.49, "RPBE": -0.47}, {"member": "RhAl(110)", "rev-vdW-DF2": -0.17, "r²SCAN+rVV10": -0.22, "optB88-vdW": -0.09, "RPBE": -0.14}, {"member": "Ru(0001)", "rev-vdW-DF2": -0.73, "r²SCAN+rVV10": -0.79, "optB88-vdW": -0.72, "RPBE": -0.69}, {"member": "Ru(10-11)", "rev-vdW-DF2": -0.93, "r²SCAN+rVV10": -1.03, "optB88-vdW": -0.88, "RPBE": -0.8}, {"member": "Ru(10-15)", "rev-vdW-DF2": -0.58, "r²SCAN+rVV10": -0.66, "optB88-vdW": -0.45, "RPBE": -0.31}, {"member": "RuAl(100)", "rev-vdW-DF2": 0.76, "r²SCAN+rVV10": 0.84, "optB88-vdW": 0.76, "RPBE": 0.88}, {"member": "RuAl(110)", "rev-vdW-DF2": -0.82, "r²SCAN+rVV10": -0.92, "optB88-vdW": -0.81, "RPBE": -0.88}, {"member": "ScSi(010)", "rev-vdW-DF2": -0.34, "r²SCAN+rVV10": -0.35, "optB88-vdW": -0.37, "RPBE": -0.19}, {"member": "TaSi₂(10-12)", "rev-vdW-DF2": -0.24, "r²SCAN+rVV10": -0.3, "optB88-vdW": -0.2, "RPBE": -0.05}, {"member": "TiN(100)", "rev-vdW-DF2": 0.81, "r²SCAN+rVV10": 0.69, "optB88-vdW": 0.74, "RPBE": 0.75}, {"member": "TiSi(210)", "rev-vdW-DF2": 0.39, "r²SCAN+rVV10": 0.39, "optB88-vdW": 0.39, "RPBE": 0.47}, {"member": "Ti₅Si₃(0001)", "note": "CH3CH* has no spin in r²SCAN+rVV10, which would make the slab a stronger magnet. Its energy includes rev-vdW-DF2's change with spin less the clean slab's, of -0.02 eV. CH3CH* had the program's warning on its electronic state: unconfirmed state. CH3C* has no spin in r²SCAN+rVV10, which would make the slab a stronger magnet. Its energy includes rev-vdW-DF2's change with spin less the clean slab's, of -0.02 eV. CH3C* had the program's warning on its electronic state: unconfirmed state. H* has no spin in r²SCAN+rVV10, which would make the slab a stronger magnet. Its energy includes rev-vdW-DF2's change with spin less the clean slab's, of -0.03 eV. H* had the program's warning on its electronic state: changed order, unconfirmed state.", "rev-vdW-DF2": -1.05, "r²SCAN+rVV10": -1.15, "optB88-vdW": -1.06, "RPBE": -1.0}, {"member": "W(110)", "rev-vdW-DF2": -0.93, "r²SCAN+rVV10": -1.07, "optB88-vdW": -0.95, "RPBE": -1.07}, {"member": "ZrSi₂(021)", "rev-vdW-DF2": -0.27, "r²SCAN+rVV10": -0.33, "optB88-vdW": -0.22, "RPBE": -0.2}, {"member": "hexagonal MoSi₂(10-11)", "rev-vdW-DF2": 0.22, "r²SCAN+rVV10": 0.16, "optB88-vdW": 0.25, "RPBE": 0.48}, {"member": "tetragonal MoSi₂(110)", "rev-vdW-DF2": -0.46, "r²SCAN+rVV10": -0.45, "optB88-vdW": -0.49, "RPBE": -0.44}, {"member": "tetragonal MoSi₂(112)", "rev-vdW-DF2": -0.3, "r²SCAN+rVV10": -0.33, "optB88-vdW": -0.33, "RPBE": -0.27}, {"member": "tetragonal WSi₂(112)", "note": "CH3CH* moves distant atoms of the slab by up to 0.41 Å, so its energy may include a change of the face itself.", "rev-vdW-DF2": -0.35, "r²SCAN+rVV10": -0.37, "optB88-vdW": -0.36, "RPBE": -0.31}, {"member": "β-Mo₂N(001)", "rev-vdW-DF2": -0.64, "r²SCAN+rVV10": -0.61, "optB88-vdW": -0.57, "RPBE": -0.54}, {"member": "γ-TiAl(110)", "rev-vdW-DF2": -0.39, "r²SCAN+rVV10": -0.43, "optB88-vdW": -0.41, "RPBE": -0.31}, {"member": "δ-Ni₂Si(100)", "rev-vdW-DF2": 0.23, "r²SCAN+rVV10": 0.05, "optB88-vdW": 0.43, "RPBE": 0.41}, {"member": "ε-TaN(10-11)", "rev-vdW-DF2": -0.69, "r²SCAN+rVV10": -0.73, "optB88-vdW": -0.72, "RPBE": -0.72}, {"member": "η₂-CuAl(001)", "rev-vdW-DF2": 0.58, "r²SCAN+rVV10": 0.48, "optB88-vdW": 0.58, "RPBE": 0.62}, {"member": "θ-CuAl₂(001)", "rev-vdW-DF2": 0.38, "r²SCAN+rVV10": 0.56, "optB88-vdW": 0.29, "RPBE": 0.33}, {"member": "θ-CuAl₂(101)", "rev-vdW-DF2": 0.43, "r²SCAN+rVV10": 0.35, "optB88-vdW": 0.43, "RPBE": 0.47}], "agreement": {"margin": 0.05, "all methods but RPBE": {"on_each_member's_sign": {"agree": 61, "disagree": 0, "too_close_to_tell": 3}, "on_each_pair's_order": {"agree": 1775, "disagree": 57, "too_close_to_tell": 184}}, "all methods": {"on_each_member's_sign": {"agree": 60, "disagree": 0, "too_close_to_tell": 4}, "on_each_pair's_order": {"agree": 1729, "disagree": 83, "too_close_to_tell": 204}}, "r²SCAN+rVV10 against rev-vdW-DF2": {"on_each_member's_sign": {"agree": 62, "disagree": 0, "too_close_to_tell": 2}, "on_each_pair's_order": {"agree": 1824, "disagree": 14, "too_close_to_tell": 178}, "mean_difference": -0.0363, "mean_absolute_difference_as_percent_of_the_mean_size": 13.9, "mean_absolute_difference_in_changes_between_members_as_percent_of_their_mean_size": 13.5}, "optB88-vdW against rev-vdW-DF2": {"on_each_member's_sign": {"agree": 62, "disagree": 0, "too_close_to_tell": 2}, "on_each_pair's_order": {"agree": 1833, "disagree": 6, "too_close_to_tell": 177}, "mean_difference": 0.0189, "mean_absolute_difference_as_percent_of_the_mean_size": 8.0, "mean_absolute_difference_in_changes_between_members_as_percent_of_their_mean_size": 9.2}, "RPBE against rev-vdW-DF2": {"on_each_member's_sign": {"agree": 62, "disagree": 0, "too_close_to_tell": 2}, "on_each_pair's_order": {"agree": 1790, "disagree": 24, "too_close_to_tell": 202}, "mean_difference": 0.0684, "mean_absolute_difference_as_percent_of_the_mean_size": 17.4, "mean_absolute_difference_in_changes_between_members_as_percent_of_their_mean_size": 15.1}}}, {"quantity": "the barrier, as the rise from the reactants to the highest of them, the top and the products, in eV", "methods_and_checks": ["Plane-wave PAW DFT. rev-vdW-DF2 made the structures and vibrations, from starts that learned potentials proposed, and r²SCAN+rVV10, optB88-vdW and RPBE are single points on those structures. optB88-vdW is close kin to rev-vdW-DF2, so their agreement shows little, and RPBE has no dispersion, so it binds large fragments too weakly. A star marks what is adsorbed. Each fragment is alone in its cell on a clean face, where a film that grows is crowded and rough. Energies are electronic, with no zero-point energy unless they say so. Against 15 barriers of small molecules on Ru, Rh, Ir and NiAl, derived from measurements (three are those of functionals that match molecular beams, one of them RPBE), the mean absolute error was 0.41 eV (46% of the mean size) in rev-vdW-DF2, 0.50 (55%) in r²SCAN+rVV10, 0.35 (39%) in optB88-vdW and 0.16 (18%) in RPBE. On average rev-vdW-DF2 put the 7 from the gas 0.56 eV (77%) too low, the 5 splittings on the surface 0.29 eV (31%) too low and the 3 recombinations 0.28 eV (22%) too high. In rev-vdW-DF2, 29 differences between them of over 0.2 eV (0.87 on average) were 58% off, and 86% had the right sign. So rev-vdW-DF2 missed our pass mark (0.2 eV and 25%, with differences under 50% off and 85% right in sign). RPBE met it. Trends between faces are barely tested. No measured case had a halogen, a precursor or a large ligand, or was on Mo or a silicide."], "members": [{"member": "Al₃Sc(111)", "rev-vdW-DF2": 1.28, "r²SCAN+rVV10": 1.41, "optB88-vdW": 1.27, "RPBE": 1.28}, {"member": "Al₃Ta(110)", "rev-vdW-DF2": 0.86, "r²SCAN+rVV10": 0.88, "optB88-vdW": 0.93, "RPBE": 1.06}, {"member": "Al₃Ti(110)", "rev-vdW-DF2": 0.48, "r²SCAN+rVV10": 0.53, "optB88-vdW": 0.52, "RPBE": 0.61}, {"member": "C49-TiSi₂(021)", "rev-vdW-DF2": 0.66, "r²SCAN+rVV10": 0.74, "optB88-vdW": 0.73, "RPBE": 0.79}, {"member": "C54-TiSi₂(111)", "rev-vdW-DF2": 0.59, "r²SCAN+rVV10": 0.64, "optB88-vdW": 0.63, "RPBE": 0.62}, {"member": "C54-TiSi₂(131)", "rev-vdW-DF2": 0.79, "r²SCAN+rVV10": 0.88, "optB88-vdW": 0.83, "RPBE": 0.84}, {"member": "Co(0001)", "rev-vdW-DF2": 0.08, "r²SCAN+rVV10": 0.21, "optB88-vdW": 0.1, "RPBE": 0.12}, {"member": "CoAl(110)", "rev-vdW-DF2": 0.0, "r²SCAN+rVV10": 0.01, "optB88-vdW": 0.01, "RPBE": 0.01}, {"member": "CoSi(100)", "rev-vdW-DF2": 0.67, "r²SCAN+rVV10": 0.78, "optB88-vdW": 0.68, "RPBE": 0.74}, {"member": "CoSi₂(110)", "rev-vdW-DF2": 1.3, "r²SCAN+rVV10": 1.41, "optB88-vdW": 1.3, "RPBE": 1.27}, {"member": "CoSi₂(111)", "rev-vdW-DF2": 1.38, "r²SCAN+rVV10": 1.37, "optB88-vdW": 1.44, "RPBE": 1.35}, {"member": "CsCl-type RuSi(110)", "rev-vdW-DF2": 0.16, "r²SCAN+rVV10": 0.2, "optB88-vdW": 0.19, "RPBE": 0.21}, {"member": "Cu(111)", "rev-vdW-DF2": 0.75, "r²SCAN+rVV10": 0.74, "optB88-vdW": 0.8, "RPBE": 0.79}, {"member": "D0₂₃-ZrAl₃(110)", "rev-vdW-DF2": 1.13, "r²SCAN+rVV10": 1.23, "optB88-vdW": 1.18, "RPBE": 1.33}, {"member": "HfN(100)", "rev-vdW-DF2": 1.3, "r²SCAN+rVV10": 1.51, "optB88-vdW": 1.44, "RPBE": 1.62}, {"member": "HfSi(210)", "rev-vdW-DF2": 1.05, "r²SCAN+rVV10": 1.15, "optB88-vdW": 1.08, "RPBE": 1.11}, {"member": "Ir(100)", "rev-vdW-DF2": 0.19, "r²SCAN+rVV10": 0.14, "optB88-vdW": 0.27, "RPBE": 0.22}, {"member": "Ir(111)", "note": "The saddle's mode hardly changes the reacting C–H distance, so it's mainly another motion, such as a turn, a slide or an approach to the slab.", "rev-vdW-DF2": 0.02, "r²SCAN+rVV10": 0.02, "optB88-vdW": 0.03, "RPBE": 0.0}, {"member": "Ir(211)", "rev-vdW-DF2": 0.35, "r²SCAN+rVV10": 0.31, "optB88-vdW": 0.42, "RPBE": 0.37}, {"member": "IrAl(110)", "rev-vdW-DF2": 0.56, "r²SCAN+rVV10": 0.59, "optB88-vdW": 0.57, "RPBE": 0.66}, {"member": "IrSi(011)", "rev-vdW-DF2": 1.13, "r²SCAN+rVV10": 1.19, "optB88-vdW": 1.21, "RPBE": 1.22}, {"member": "MnP-type RhSi(011)", "rev-vdW-DF2": 1.23, "r²SCAN+rVV10": 1.29, "optB88-vdW": 1.33, "RPBE": 1.37}, {"member": "Mo(110)", "rev-vdW-DF2": 0.19, "r²SCAN+rVV10": 0.17, "optB88-vdW": 0.2, "RPBE": 0.09}, {"member": "Mo(111)", "rev-vdW-DF2": 0.19, "r²SCAN+rVV10": 0.16, "optB88-vdW": 0.34, "RPBE": 0.42}, {"member": "Mo(321)", "rev-vdW-DF2": 0.27, "r²SCAN+rVV10": 0.31, "optB88-vdW": 0.34, "RPBE": 0.41}, {"member": "Mo₃Si(110)", "rev-vdW-DF2": 0.41, "r²SCAN+rVV10": 0.49, "optB88-vdW": 0.45, "RPBE": 0.48}, {"member": "Mo₅Si₃(110)", "rev-vdW-DF2": 0.56, "r²SCAN+rVV10": 0.58, "optB88-vdW": 0.61, "RPBE": 0.62}, {"member": "NbSi₂(10-12)", "rev-vdW-DF2": 0.48, "r²SCAN+rVV10": 0.57, "optB88-vdW": 0.53, "RPBE": 0.57}, {"member": "Ni(111)", "rev-vdW-DF2": 0.15, "r²SCAN+rVV10": 0.22, "optB88-vdW": 0.18, "RPBE": 0.18}, {"member": "NiAl(100)", "rev-vdW-DF2": 1.4, "r²SCAN+rVV10": 1.47, "optB88-vdW": 1.42, "RPBE": 1.45}, {"member": "NiAl(110)", "rev-vdW-DF2": 0.34, "r²SCAN+rVV10": 0.32, "optB88-vdW": 0.4, "RPBE": 0.37}, {"member": "NiSi(010)", "rev-vdW-DF2": 0.82, "r²SCAN+rVV10": 0.89, "optB88-vdW": 0.9, "RPBE": 0.89}, {"member": "NiSi(111)", "rev-vdW-DF2": 1.15, "r²SCAN+rVV10": 1.22, "optB88-vdW": 1.16, "RPBE": 1.13}, {"member": "NiSi₂(111)", "rev-vdW-DF2": 1.56, "r²SCAN+rVV10": 1.65, "optB88-vdW": 1.56, "RPBE": 1.57}, {"member": "Ni₂Al₃(10-11)", "rev-vdW-DF2": 1.36, "r²SCAN+rVV10": 1.32, "optB88-vdW": 1.4, "RPBE": 1.53}, {"member": "Pt(111)", "rev-vdW-DF2": 0.17, "r²SCAN+rVV10": 0.11, "optB88-vdW": 0.26, "RPBE": 0.21}, {"member": "PtSi(011)", "note": "CH3C* moves an atom of the slab by 0.78 Å, so it doesn't simply lie on the face as that was cut.", "rev-vdW-DF2": 1.57, "r²SCAN+rVV10": 1.64, "optB88-vdW": 1.61, "RPBE": 1.57}, {"member": "Rh(100)", "rev-vdW-DF2": 0.03, "r²SCAN+rVV10": 0.03, "optB88-vdW": 0.08, "RPBE": 0.07}, {"member": "Rh(111)", "rev-vdW-DF2": 0.02, "r²SCAN+rVV10": 0.01, "optB88-vdW": 0.03, "RPBE": 0.02}, {"member": "Rh(211)", "rev-vdW-DF2": 0.19, "r²SCAN+rVV10": 0.16, "optB88-vdW": 0.3, "RPBE": 0.3}, {"member": "RhAl(110)", "rev-vdW-DF2": 0.55, "r²SCAN+rVV10": 0.59, "optB88-vdW": 0.56, "RPBE": 0.65}, {"member": "Ru(0001)", "rev-vdW-DF2": 0.01, "r²SCAN+rVV10": 0.01, "optB88-vdW": 0.03, "RPBE": 0.03}, {"member": "Ru(10-11)", "rev-vdW-DF2": 0.06, "r²SCAN+rVV10": 0.05, "optB88-vdW": 0.07, "RPBE": 0.07}, {"member": "Ru(10-15)", "rev-vdW-DF2": 0.25, "r²SCAN+rVV10": 0.26, "optB88-vdW": 0.33, "RPBE": 0.32}, {"member": "RuAl(100)", "rev-vdW-DF2": 1.44, "r²SCAN+rVV10": 1.39, "optB88-vdW": 1.52, "RPBE": 1.69}, {"member": "RuAl(110)", "note": "The saddle's mode hardly changes the reacting C–H distance, so it's mainly another motion, such as a turn, a slide or an approach to the slab.", "rev-vdW-DF2": 0.16, "r²SCAN+rVV10": 0.21, "optB88-vdW": 0.12, "RPBE": 0.06}, {"member": "ScSi(010)", "rev-vdW-DF2": 0.82, "r²SCAN+rVV10": 0.9, "optB88-vdW": 0.83, "RPBE": 0.99}, {"member": "TaSi₂(10-12)", "rev-vdW-DF2": 0.43, "r²SCAN+rVV10": 0.47, "optB88-vdW": 0.5, "RPBE": 0.6}, {"member": "TiN(100)", "rev-vdW-DF2": 1.02, "r²SCAN+rVV10": 1.02, "optB88-vdW": 0.99, "RPBE": 1.03}, {"member": "TiSi(210)", "rev-vdW-DF2": 0.91, "r²SCAN+rVV10": 0.99, "optB88-vdW": 0.96, "RPBE": 0.98}, {"member": "Ti₅Si₃(0001)", "note": "CH3CH* has no spin in r²SCAN+rVV10, which would make the slab a stronger magnet. Its energy includes rev-vdW-DF2's change with spin less the clean slab's, of -0.02 eV. CH3CH* had the program's warning on its electronic state: unconfirmed state. CH3C* has no spin in r²SCAN+rVV10, which would make the slab a stronger magnet. Its energy includes rev-vdW-DF2's change with spin less the clean slab's, of -0.02 eV. CH3C* had the program's warning on its electronic state: unconfirmed state. H* has no spin in r²SCAN+rVV10, which would make the slab a stronger magnet. Its energy includes rev-vdW-DF2's change with spin less the clean slab's, of -0.03 eV. H* had the program's warning on its electronic state: changed order, unconfirmed state. The top has no spin in r²SCAN+rVV10, which would make the slab a stronger magnet. Its energy includes rev-vdW-DF2's change with spin less the clean slab's, of -0.02 eV. The top had the program's warning on its electronic state: unconfirmed state.", "rev-vdW-DF2": 0.47, "r²SCAN+rVV10": 0.5, "optB88-vdW": 0.5, "RPBE": 0.52}, {"member": "W(110)", "rev-vdW-DF2": 0.13, "r²SCAN+rVV10": 0.09, "optB88-vdW": 0.12, "RPBE": 0.0}, {"member": "ZrSi₂(021)", "rev-vdW-DF2": 0.72, "r²SCAN+rVV10": 0.84, "optB88-vdW": 0.79, "RPBE": 0.85}, {"member": "hexagonal MoSi₂(10-11)", "rev-vdW-DF2": 0.82, "r²SCAN+rVV10": 0.93, "optB88-vdW": 0.86, "RPBE": 0.98}, {"member": "tetragonal MoSi₂(110)", "rev-vdW-DF2": 0.13, "r²SCAN+rVV10": 0.16, "optB88-vdW": 0.15, "RPBE": 0.16}, {"member": "tetragonal MoSi₂(112)", "rev-vdW-DF2": 0.74, "r²SCAN+rVV10": 0.86, "optB88-vdW": 0.79, "RPBE": 0.82}, {"member": "tetragonal WSi₂(112)", "note": "CH3CH* moves distant atoms of the slab by up to 0.41 Å, so its energy may include a change of the face itself.", "rev-vdW-DF2": 0.74, "r²SCAN+rVV10": 0.86, "optB88-vdW": 0.78, "RPBE": 0.82}, {"member": "β-Mo₂N(001)", "rev-vdW-DF2": 0.03, "r²SCAN+rVV10": 0.03, "optB88-vdW": 0.05, "RPBE": 0.04}, {"member": "γ-TiAl(110)", "rev-vdW-DF2": 0.41, "r²SCAN+rVV10": 0.43, "optB88-vdW": 0.43, "RPBE": 0.45}, {"member": "δ-Ni₂Si(100)", "rev-vdW-DF2": 0.75, "r²SCAN+rVV10": 0.73, "optB88-vdW": 0.84, "RPBE": 0.78}, {"member": "ε-TaN(10-11)", "rev-vdW-DF2": 0.41, "r²SCAN+rVV10": 0.45, "optB88-vdW": 0.39, "RPBE": 0.41}, {"member": "η₂-CuAl(001)", "rev-vdW-DF2": 1.66, "r²SCAN+rVV10": 1.52, "optB88-vdW": 1.76, "RPBE": 1.78}, {"member": "θ-CuAl₂(001)", "note": "The top moves distant atoms of the slab by up to 0.41 Å, so its energy may include a change of the face itself.", "rev-vdW-DF2": 1.34, "r²SCAN+rVV10": 1.56, "optB88-vdW": 1.34, "RPBE": 1.35}, {"member": "θ-CuAl₂(101)", "rev-vdW-DF2": 1.15, "r²SCAN+rVV10": 1.09, "optB88-vdW": 1.19, "RPBE": 1.22}], "agreement": {"margin": 0.05, "all methods but RPBE": {"on_each_member's_sign": {"agree": 57, "disagree": 0, "too_close_to_tell": 7}, "on_each_pair's_order": {"agree": 1798, "disagree": 26, "too_close_to_tell": 192}}, "all methods": {"on_each_member's_sign": {"agree": 56, "disagree": 0, "too_close_to_tell": 8}, "on_each_pair's_order": {"agree": 1754, "disagree": 40, "too_close_to_tell": 222}}, "r²SCAN+rVV10 against rev-vdW-DF2": {"on_each_member's_sign": {"agree": 57, "disagree": 0, "too_close_to_tell": 7}, "on_each_pair's_order": {"agree": 1824, "disagree": 12, "too_close_to_tell": 180}, "mean_difference": 0.0394, "mean_absolute_difference_as_percent_of_the_mean_size": 9.1, "mean_absolute_difference_in_changes_between_members_as_percent_of_their_mean_size": 13.2}, "optB88-vdW against rev-vdW-DF2": {"on_each_member's_sign": {"agree": 58, "disagree": 0, "too_close_to_tell": 6}, "on_each_pair's_order": {"agree": 1849, "disagree": 0, "too_close_to_tell": 167}, "mean_difference": 0.0416, "mean_absolute_difference_as_percent_of_the_mean_size": 6.9, "mean_absolute_difference_in_changes_between_members_as_percent_of_their_mean_size": 7.6}, "RPBE against rev-vdW-DF2": {"on_each_member's_sign": {"agree": 57, "disagree": 0, "too_close_to_tell": 7}, "on_each_pair's_order": {"agree": 1808, "disagree": 12, "too_close_to_tell": 196}, "mean_difference": 0.0641, "mean_absolute_difference_as_percent_of_the_mean_size": 11.8, "mean_absolute_difference_in_changes_between_members_as_percent_of_their_mean_size": 15.9}}}]}